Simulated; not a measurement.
{"formula": "Zr2CSe", "space_group": "R-3m", "property": "plasma frequency and Fermi velocity", "method": {"name": "r²SCAN", "program": "The DFT code and BoltzTraP2 26.3.1", "known_error": "In our tests on 28 metals, its plasma frequencies missed the measured ones by 13% in the median and were mostly too high, most of all in the magnets Fe and FeSn, at 1.7 and 2.6 times the measured."}, "notes": ["BoltzTraP2 interpolated the bands from 6944 irreducible k-points. The sums over the Fermi surface are at 300 K, without spin–orbit coupling. The plasma frequency is Drude's, unscreened. All electrons are taken to have one mean free path λ, which isn't calculated. Correlations that make electrons heavier are left out."], "caution": "The crystal's structure or ground state is in some doubt; see the notes after the results.", "values": {"plasma_frequency_eV": 2.52, "rms_fermi_velocity_1e5_m_per_s": 4.08, "resistivity_times_mean_free_path_1e-16_ohm_m2": 35.8, "lowest_plasma_frequency_eV": 0.94, "highest_plasma_frequency_eV": 3.01, "resistivity_times_mean_free_path_along_best_axis_1e-16_ohm_m2": 25.8, "resistivity_times_mean_free_path_along_worst_axis_1e-16_ohm_m2": 159}, "structure": {"cell": {"a": 3.498, "c": 18.897}, "sites": [["Zr", "6c", 0, 0, 0.271], ["C", "3a", 0, 0, 0], ["Se", "3b", 0, 0, 0.5]], "relaxed_in": "r²SCAN", "starting_structure": "a calculated one from the Alexandria database"}, "ground_state": {"method": "r²SCAN", "program": "dft", "energy_above_hull_meV_per_atom": 71, "magnetic_order": "none"}, "notes_on_the_results": {"notes": ["The plasma frequency is 3.01 eV in the ab plane and 0.94 along c, with a root mean square of 2.52. On their own k-mesh, these sums have 0.24 states per eV and atom at the Fermi level.", "The resistivity times λ is 25.8 × 10⁻¹⁶ Ω m² in the ab plane and 159 along c, with a harmonic mean of 35.8.", "The remaining notes are on the crystal's structure and ground state.", "The crystal lies 71 meV per atom above another structure of this formula, one built by analogy with a form of Zr₂CS, in space group P6_3/mmc."]}, "run_times": {"this_property": ["r²SCAN single point with band energies, 6 runs (4 atoms, 864 k-points): from 9 s (bands at 132 k-points) to 17 s (bands at 320 k-points) on 4 vCPUs (Intel Xeon), summing to 83 s.", "r²SCAN single point with band energies, 4 runs (4 atoms, 864 k-points): from 8 s (bands at 826 k-points) to 15 s (bands at 3,472 k-points) on 16 vCPUs (Intel Xeon), summing to 46 s.", "BoltzTraP2, band interpolation and Boltzmann transport, 4 runs (4 atoms, 3 bands): from 10 s (132 irreducible k-points) to 53 s (2,317 irreducible k-points) on 4 vCPUs (AMD EPYC), summing to 90 s.", "BoltzTraP2, band interpolation and Boltzmann transport (4 atoms, 3 bands, 6,944 irreducible k-points): 2.8 min on 32 vCPUs (AMD EPYC).", "Together these used 1.9 vCPU-hours."]}}